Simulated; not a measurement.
{"formula": "Gd3Y5O12", "space_group": "P1", "property": "electronic permittivity and Born charges", "method": {"name": "HSE06 perturbation theory, with the ions held, on the structure from r²SCAN, in its magnetic order", "program": "dft", "known_error": "In our tests of HSE06 on 15 magnetic insulators, beside four in which it gave no value or didn't finish, the electronic permittivity was typically 6% from the measured one, and no crystal's mean error was much over 10%, except in two compounds of Eu, whose values were 20 and 51% too high."}, "notes": ["The indices and the reflectance, at normal incidence, hold well below the gap and above the vibrations, and the polarisability is by Clausius and Mossotti's relation. A single permittivity is a mean over directions, and the single index and the reflectance follow from the mean electronic permittivity. The principal indices are listed lowest first, and the birefringence is their spread.", "Tensors have x along a and y in the plane of a and b, and a Born tensor is that of the atom at its site's listed position, with a row for each direction of the field. An element's sites are numbered in the structure's order.", "The structure's stability wasn't tested in HSE06.", "The remaining notes are on the crystal's structure and ground state.", "The gap in r²SCAN is typically 20 to 30% too narrow, by our tests.", "r²SCAN can choose the wrong magnetic order, or give one to a crystal that really has none."], "caution": "The crystal's structure or ground state is in some doubt; see the notes after the results.", "values": {"electronic_permittivity": 3.62, "refractive_index": 1.9, "principal_refractive_indices": [1.903, 1.903, 1.904], "birefringence": 0.001, "reflectance_below_the_gap": 0.097, "electronic_polarisability_Å3_per_formula_unit": 33.9, "electronic_permittivity_tensor": [[3.62, 0, 0], [0, 3.62, 0], [0, 0, 3.62]], "born_charges_e": [{"site": "Gd1", "mean": 3.69, "tensor": [[3.41, -0.18, 0], [-0.16, 3.93, -0.33], [-0.01, -0.34, 3.75]]}, {"site": "Gd2", "mean": 3.7, "tensor": [[3.44, 0.08, -0.15], [0.06, 3.49, 0.1], [-0.09, 0.06, 4.16]]}, {"site": "Gd3", "mean": 3.69, "tensor": [[3.45, 0.11, 0.13], [0.07, 4.04, 0.24], [0.1, 0.21, 3.59]]}, {"site": "Gd4", "mean": 3.68, "tensor": [[3.41, 0.09, 0.15], [0.07, 4.1, 0.27], [0.12, 0.23, 3.54]]}, {"site": "Gd5", "mean": 3.69, "tensor": [[3.96, 0.04, 0.32], [0.02, 3.37, 0.13], [0.34, 0.14, 3.75]]}, {"site": "Gd6", "mean": 3.69, "tensor": [[3.91, 0.24, -0.18], [0.28, 3.58, -0.2], [-0.16, -0.17, 3.58]]}, {"site": "Y1", "mean": 3.61, "tensor": [[3.85, 0.05, 0.26], [0.01, 3.35, 0.07], [0.27, 0.09, 3.64]]}, {"site": "Y2", "mean": 3.74, "tensor": [[2.84, -0.02, 0.02], [-0.01, 4.22, -0.05], [0.01, 0.05, 4.17]]}, {"site": "Y3", "mean": 3.75, "tensor": [[4.04, 0.42, 0.04], [0.42, 3.01, -0.03], [-0.06, -0.04, 4.19]]}, {"site": "Y4", "mean": 3.61, "tensor": [[3.38, 0.04, -0.15], [0.04, 3.42, 0.1], [-0.12, 0.09, 4.03]]}, {"site": "Y5", "mean": 3.61, "tensor": [[3.39, -0.14, -0.01], [-0.1, 3.78, -0.28], [0.01, -0.31, 3.66]]}, {"site": "Y6", "mean": 3.61, "tensor": [[3.84, -0.27, -0.12], [-0.27, 3.64, 0.09], [-0.15, 0.11, 3.35]]}, {"site": "Y7", "mean": 3.6, "tensor": [[3.87, 0.25, -0.2], [0.27, 3.46, -0.21], [-0.18, -0.18, 3.46]]}, {"site": "Y8", "mean": 3.75, "tensor": [[4.05, -0.18, -0.38], [-0.25, 3.9, -0.49], [-0.31, -0.52, 3.31]]}, {"site": "Y9", "mean": 3.75, "tensor": [[4.06, -0.24, 0.36], [-0.15, 3.87, 0.53], [0.4, 0.49, 3.31]]}, {"site": "Y10", "mean": 3.61, "tensor": [[3.86, -0.28, -0.07], [-0.28, 3.66, 0.07], [-0.13, 0.08, 3.33]]}, {"site": "O1", "mean": -2.48, "tensor": [[-2.4, 0.23, 0.11], [0.24, -2.7, -0.28], [0.07, -0.19, -2.33]]}, {"site": "O2", "mean": -2.46, "tensor": [[-2.39, 0.01, -0.28], [-0.03, -2.25, -0.12], [-0.27, -0.02, -2.73]]}, {"site": "O3", "mean": -2.44, "tensor": [[-2.25, 0, -0.02], [-0.1, -2.82, 0.04], [-0.01, 0, -2.26]]}, {"site": "O4", "mean": -2.44, "tensor": [[-2.73, 0.1, 0.31], [0.09, -2.31, 0.01], [0.21, 0.02, -2.28]]}, {"site": "O5", "mean": -2.44, "tensor": [[-2.73, -0.27, -0.04], [-0.18, -2.34, 0], [0, 0.01, -2.26]]}, {"site": "O6", "mean": -2.48, "tensor": [[-2.47, 0.25, -0.11], [0.34, -2.64, 0.21], [-0.09, 0.14, -2.32]]}, {"site": "O7", "mean": -2.45, "tensor": [[-2.41, 0.24, -0.06], [0.33, -2.64, 0.25], [-0.05, 0.2, -2.3]]}, {"site": "O8", "mean": -2.44, "tensor": [[-2.7, -0.27, -0.07], [-0.18, -2.36, -0.01], [-0.02, -0.01, -2.27]]}, {"site": "O9", "mean": -2.47, "tensor": [[-2.79, 0.09, 0.31], [0.09, -2.3, -0.01], [0.19, 0, -2.33]]}, {"site": "O10", "mean": -2.43, "tensor": [[-2.19, -0.02, -0.02], [-0.11, -2.83, 0.07], [-0.01, 0.02, -2.29]]}, {"site": "O11", "mean": -2.45, "tensor": [[-2.43, -0.03, -0.27], [-0.07, -2.16, -0.11], [-0.27, -0.03, -2.77]]}, {"site": "O12", "mean": -2.42, "tensor": [[-2.41, 0.21, 0.12], [0.23, -2.6, -0.24], [0.08, -0.16, -2.26]]}, {"site": "O13", "mean": -2.44, "tensor": [[-2.46, -0.06, 0.24], [-0.11, -2.19, 0.05], [0.3, -0.01, -2.67]]}, {"site": "O14", "mean": -2.45, "tensor": [[-2.79, 0.19, -0.25], [0.1, -2.25, -0.02], [-0.21, 0, -2.29]]}, {"site": "O15", "mean": -2.45, "tensor": [[-2.39, -0.19, 0.1], [-0.16, -2.58, 0.17], [0.13, 0.27, -2.37]]}, {"site": "O16", "mean": -2.47, "tensor": [[-2.16, -0.01, 0], [0.05, -2.5, -0.28], [0.08, -0.33, -2.75]]}, {"site": "O17", "mean": -2.44, "tensor": [[-2.45, -0.17, -0.15], [-0.2, -2.53, -0.18], [-0.24, -0.25, -2.33]]}, {"site": "O18", "mean": -2.45, "tensor": [[-2.16, 0.02, 0.01], [0.05, -2.42, 0.3], [-0.06, 0.26, -2.76]]}, {"site": "O19", "mean": -2.44, "tensor": [[-2.28, 0.02, 0], [0.06, -2.37, 0.26], [-0.09, 0.22, -2.67]]}, {"site": "O20", "mean": -2.47, "tensor": [[-2.41, -0.21, -0.16], [-0.24, -2.56, -0.21], [-0.24, -0.27, -2.43]]}, {"site": "O21", "mean": -2.42, "tensor": [[-2.19, -0.02, 0.03], [0.02, -2.41, -0.23], [0.1, -0.26, -2.68]]}, {"site": "O22", "mean": -2.47, "tensor": [[-2.41, -0.24, 0.15], [-0.21, -2.56, 0.22], [0.18, 0.31, -2.43]]}, {"site": "O23", "mean": -2.45, "tensor": [[-2.72, 0.21, -0.21], [0.12, -2.32, 0.04], [-0.15, 0.04, -2.32]]}, {"site": "O24", "mean": -2.46, "tensor": [[-2.47, -0.07, 0.24], [-0.12, -2.18, 0.07], [0.33, 0.02, -2.74]]}]}, "structure": {"cell": {"a": 9.242, "b": 9.25, "c": 9.251, "alpha": 109.49, "beta": 109.4, "gamma": 109.46}, "sites": [["Gd", "1a", 0, 0, 0], ["Gd", "1a", 0.0315, 0.7498, 0.2182], ["Gd", "1a", 0.2193, 0.968, 0.6878], ["Gd", "1a", 0.2836, 0.4677, 0.2509], ["Gd", "1a", 0.5017, 0.9365, 0.4358], ["Gd", "1a", 0.7816, 0.4668, 0.7489], ["Y", "1a", 0.0005, 0.4988, 0.5008], ["Y", "1a", 0.2492, 0.219, 0.4696], ["Y", "1a", 0.2513, 0.7161, 0.967], ["Y", "1a", 0.4679, 0.6848, 0.7191], ["Y", "1a", 0.4998, 0.4355, 0.936], ["Y", "1a", 0.5346, 0.2509, 0.2185], ["Y", "1a", 0.7171, 0.9681, 0.1848], ["Y", "1a", 0.7506, 0.2182, 0.9693], ["Y", "1a", 0.7508, 0.7173, 0.4668], ["Y", "1a", 0.9677, 0.1849, 0.7171], ["O", "1a", 0.0135, 0.7483, 0.9559], ["O", "1a", 0.0193, 0.2598, 0.9973], ["O", "1a", 0.0234, 0.4458, 0.7276], ["O", "1a", 0.2085, 0.4463, 0.4598], ["O", "1a", 0.2198, 0.2313, 0.7098], ["O", "1a", 0.2404, 0.6764, 0.1947], ["O", "1a", 0.2615, 0.7568, 0.7401], ["O", "1a", 0.2848, 0.2071, 0.2322], ["O", "1a", 0.2928, 0.993, 0.4801], ["O", "1a", 0.479, 0.9878, 0.2031], ["O", "1a", 0.4826, 0.178, 0.9399], ["O", "1a", 0.4907, 0.6862, 0.9797], ["O", "1a", 0.5144, 0.4899, 0.198], ["O", "1a", 0.5178, 0.4565, 0.6966], ["O", "1a", 0.5252, 0.7288, 0.5132], ["O", "1a", 0.7109, 0.1861, 0.7007], ["O", "1a", 0.7158, 0.9476, 0.9265], ["O", "1a", 0.7397, 0.4783, 0.4969], ["O", "1a", 0.7634, 0.9573, 0.4358], ["O", "1a", 0.7785, 0.4862, 0.0097], ["O", "1a", 0.7939, 0.2497, 0.2393], ["O", "1a", 0.9784, 0.704, 0.4271], ["O", "1a", 0.9795, 0.9812, 0.2416], ["O", "1a", 0.9859, 0.9454, 0.7349]], "relaxed_in": "r²SCAN", "starting_structure": "a calculated one from the Materials Project"}, "ground_state": {"method": "r²SCAN", "program": "dft", "energy_above_hull_meV_per_atom": 1, "magnetic_order": "ferrimagnetic", "kind_of_order_is_decided_in_this_method": false}, "notes_on_the_results": {"notes": ["The remaining notes are on the crystal's structure and ground state.", "The magnetic order is undecided, since the lowest states are too close to rank with confidence.", "The gap depends on the order: in r²SCAN and on the same k-points, another state, with opposed spins and no net moment, has a gap that is 0.06 eV wider."]}, "run_times": {"this_property": ["HSE06 single point (40 atoms, 8 k-points, spin-polarised): 2.1 min on 16 vCPUs (AMD EPYC).", "HSE06 DFPT permittivity and Born charges with their ground state (40 atoms, 8 k-points, further k-points of its own for the field's response, spin-polarised): 17 min on 32 vCPUs (AMD EPYC).", "Together these used 9.4 vCPU-hours."]}}